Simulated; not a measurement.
{"material": "amorphous Si₀.₇Y₀.₃O₁.₈₅ on 4H-SiC", "family": "amorphous insulators on GaN and silicon carbide", "design": {"channel": "4H-SiC", "host": "Si", "guest": "Y", "share": 0.3, "nitrogen": 0}, "what": "one periodic stack of amorphous Si₀.₇Y₀.₃O₁.₈₅ and 4H-SiC(0001), with two interfaces", "formula": "Y10C120H24O75Si144", "method": "Quenched from the melt with the learned potential PET-MAD, and partly relaxed in r²SCAN with the channel's inner planes held. The barriers use this stack's line-up, HSE06 edges for the channel, and dielectric-dependent PBE0 edges for the vibrating glass. The channel is two mirrored halves, whose backs are capped with hydrogen and face each other across a gap.", "check_against_measurements": {"summary": "Barriers for holes were compared with 18 photoemission values from three groups, mostly of simple oxides on GaN. A change of insulator within one group's values was 0.63 eV off, against 1.03 eV for predicting no change, but among the metal oxides alone it was hardly better than predicting no change. Barriers for electrons failed the same check (1.6 eV off, no better than no change), and oxynitrides, the interface's own dipole and the other properties are unchecked.", "properties": {"barrier for holes": {"bar": "missed, with an error in a change of 0.63 eV, where 0.5 was allowed and predicting no change gives 1.03", "least_change_taken_as_resolved": "0.65 eV"}}, "failed": {"barrier for electrons": "an error in a change of 1.63 eV, against a bar of 0.50 and 1.60 for predicting no change"}}, "known_limit": "Against 12 measured cases on GaN and SiC, ten of this method's conduction edges were within about 0.8 eV, as often high as low. MgO's was about 3 eV too low, and that of an oxide of Al and Ti 1.5 eV too high. So a change in the barrier for electrons between insulators was no better than predicting none.", "caveats": ["By our own rule, a cell is partly crystallised if its cations' strongest Bragg peak is over half a perfect crystal's. Glassy ones have 0.15 to 0.4 of it, and some lie between.", "The hybrid's gaps of these glasses can miss those of real films by about 2 eV either way. Silica's is 9.9 eV against a measured 8.9 (Afanas'ev and Stesmans, 2000), and MgO's barriers on GaN are 2.3 eV for holes and 0.1 for electrons, against a measured 1.2 and 2.8 (Supardan and colleagues, 2019)."], "against_photoemission": "This very pair wasn't compared. In the check's SiO₂ on 4H-SiC, the insulator's conduction edge over the channel's valence edge is 0.13 eV above one group's measured value, and the barrier for holes is 0.88 eV above one group's measured value. This design may miss by another amount.", "quench_ps": 13.8, "partly_crystallised": false, "strongest_bragg_peak_of_the_cations": 0.212, "barriers_ev": {"electrons": 1.426, "holes": 3.247}, "r2scan_gap_at_one_k_point_ev": 2.927, "largest_force_left_ev_angstrom": 0.102, "structure_from_learned_potential": {"lattice_angstrom": [[9.228, 5.328, 0.0], [-9.228, 5.328, 0.0], [0.0, 0.0, 44.23]], "sites_fractional": [["Si", 0.9965, 0.5015, 0.6208], ["Si", 0.1569, 0.8269, 0.6217], ["Si", 0.0035, 0.0016, 0.6165], ["Si", 0.1709, 0.339, 0.6208], ["Si", 0.3366, 0.6666, 0.62], ["Si", 0.3282, 0.1607, 0.6188], ["Si", 0.4969, 0.4975, 0.6187], ["Si", 0.6767, 0.8395, 0.6216], ["Si", 0.4985, 1.0, 0.6217], ["Si", 0.6697, 0.3347, 0.6193], ["Si", 0.8298, 0.6654, 0.6166], ["Si", 0.8359, 0.1647, 0.6207], ["C", 0.1674, 0.666, 0.6069], ["C", 0.3293, 0.9926, 0.6065], ["C", 0.1678, 0.1716, 0.6048], ["C", 0.3339, 0.5012, 0.6044], ["C", 0.5047, 0.8357, 0.6078], ["C", 0.4992, 0.3318, 0.6054], ["C", 0.6632, 0.6675, 0.6059], ["C", 0.8351, 0.0013, 0.6041], ["C", 0.6673, 0.1643, 0.6067], ["C", 0.8338, 0.5001, 0.6039], ["C", 0.9994, 0.8327, 0.604], ["C", 0.0005, 0.3352, 0.6076], ["Si", 0.1668, 0.6667, 0.5634], ["Si", 0.3324, 0.9978, 0.5633], ["Si", 0.1671, 0.1684, 0.5624], ["Si", 0.3331, 0.4999, 0.5624], ["Si", 0.5011, 0.8341, 0.5637], ["Si", 0.4998, 0.3332, 0.5628], ["Si", 0.6656, 0.6672, 0.5627], ["Si", 0.8329, 0.0001, 0.5622], ["Si", 0.6666, 0.1657, 0.5634], ["Si", 0.8336, 0.4996, 0.5621], ["Si", 0.0006, 0.8332, 0.562], ["Si", 1.0, 0.3337, 0.5635], ["C", 0.1667, 0.5, 0.5485], ["C", 0.3333, 0.8333, 0.5485], ["C", 0.1667, 1.0, 0.5485], ["C", 0.3333, 0.3333, 0.5485], ["C", 0.5, 0.6667, 0.5485], ["C", 0.5, 0.1667, 0.5485], ["C", 0.6667, 0.5, 0.5485], ["C", 0.8333, 0.8333, 0.5485], ["C", 0.6667, 1.0, 0.5485], ["C", 0.8333, 0.3333, 0.5485], ["C", 0.0, 0.6667, 0.5485], ["C", 0.0, 0.1667, 0.5485], ["Si", 0.1667, 0.5, 0.5057], ["Si", 0.3333, 0.8333, 0.5057], ["Si", 0.1667, 1.0, 0.5057], ["Si", 0.3333, 0.3333, 0.5057], ["Si", 0.5, 0.6667, 0.5057], ["Si", 0.5, 0.1667, 0.5057], ["Si", 0.6667, 0.5, 0.5057], ["Si", 0.8333, 0.8333, 0.5057], ["Si", 0.6667, 1.0, 0.5057], ["Si", 0.8333, 0.3333, 0.5057], ["Si", 0.0, 0.6667, 0.5057], ["Si", 0.0, 0.1667, 0.5057], ["C", 0.1667, 0.6667, 0.4915], ["C", 0.3333, 0.0, 0.4915], ["C", 0.1667, 0.1667, 0.4915], ["C", 0.3333, 0.5, 0.4915], ["C", 0.5, 0.8333, 0.4915], ["C", 0.5, 0.3333, 0.4915], ["C", 0.6667, 0.6667, 0.4915], ["C", 0.8333, 0.0, 0.4915], ["C", 0.6667, 0.1667, 0.4915], ["C", 0.8333, 0.5, 0.4915], ["C", 0.0, 0.8333, 0.4915], ["C", 0.0, 0.3333, 0.4915], ["Si", 0.1667, 0.6667, 0.4488], ["Si", 0.3333, 0.0, 0.4488], ["Si", 0.1667, 0.1667, 0.4488], ["Si", 0.3333, 0.5, 0.4488], ["Si", 0.5, 0.8333, 0.4488], ["Si", 0.5, 0.3333, 0.4488], ["Si", 0.6667, 0.6667, 0.4488], ["Si", 0.8333, 0.0, 0.4488], ["Si", 0.6667, 0.1667, 0.4488], ["Si", 0.8333, 0.5, 0.4488], ["Si", 0.0, 0.8333, 0.4488], ["Si", 0.0, 0.3333, 0.4488], ["C", 1.0, 0.5, 0.4347], ["C", 0.1667, 0.8333, 0.4347], ["C", 0.0, 0.0, 0.4347], ["C", 0.1667, 0.3333, 0.4347], ["C", 0.3333, 0.6667, 0.4347], ["C", 0.3333, 0.1667, 0.4347], ["C", 0.5, 0.5, 0.4347], ["C", 0.6667, 0.8333, 0.4347], ["C", 0.5, 1.0, 0.4347], ["C", 0.6667, 0.3333, 0.4347], ["C", 0.8333, 0.6667, 0.4347], ["C", 0.8333, 0.1667, 0.4347], ["Si", 1.0, 0.5, 0.3919], ["Si", 0.1667, 0.8333, 0.3919], ["Si", 0.0, 0.0, 0.3919], ["Si", 0.1667, 0.3333, 0.3919], ["Si", 0.3333, 0.6667, 0.3919], ["Si", 0.3333, 0.1667, 0.3919], ["Si", 0.5, 0.5, 0.3919], ["Si", 0.6667, 0.8333, 0.3919], ["Si", 0.5, 1.0, 0.3919], ["Si", 0.6667, 0.3333, 0.3919], ["Si", 0.8333, 0.6667, 0.3919], ["Si", 0.8333, 0.1667, 0.3919], ["C", 0.1667, 0.6667, 0.3776], ["C", 0.3333, 0.0, 0.3776], ["C", 0.1667, 0.1667, 0.3776], ["C", 0.3333, 0.5, 0.3776], ["C", 0.5, 0.8333, 0.3776], ["C", 0.5, 0.3333, 0.3776], ["C", 0.6667, 0.6667, 0.3776], ["C", 0.8333, 0.0, 0.3776], ["C", 0.6667, 0.1667, 0.3776], ["C", 0.8333, 0.5, 0.3776], ["C", 0.0, 0.8333, 0.3776], ["C", 0.0, 0.3333, 0.3776], ["H", 0.1667, 0.6667, 0.3534], ["H", 0.3333, 0.0, 0.3534], ["H", 0.1667, 0.1667, 0.3534], ["H", 0.3333, 0.5, 0.3534], ["H", 0.5, 0.8333, 0.3534], ["H", 0.5, 0.3333, 0.3534], ["H", 0.6667, 0.6667, 0.3534], ["H", 0.8333, 0.0, 0.3534], ["H", 0.6667, 0.1667, 0.3534], ["H", 0.8333, 0.5, 0.3534], ["H", 0.0, 0.8333, 0.3534], ["H", 0.0, 0.3333, 0.3534], ["Si", 0.0032, 0.5083, 0.9985], ["Si", 0.1658, 0.8356, 0.0027], ["Si", 0.0016, 0.0052, 0.001], ["Si", 0.1635, 0.3353, 0.997], ["Si", 0.336, 0.6726, 0.9997], ["Si", 0.3409, 0.1667, 0.9988], ["Si", 0.4993, 0.5069, 0.0008], ["Si", 0.6697, 0.8384, 0.9995], ["Si", 0.5022, 0.0008, 0.0022], ["Si", 0.6669, 0.3495, 0.9985], ["Si", 0.8379, 0.6757, 0.0014], ["Si", 0.8301, 0.1764, 0.0008], ["C", 0.1678, 0.6704, 0.0147], ["C", 0.3344, 0.0011, 0.0149], ["C", 0.1725, 0.1718, 0.0119], ["C", 0.3303, 0.5016, 0.0131], ["C", 0.5034, 0.8362, 0.0151], ["C", 0.4991, 0.3383, 0.0137], ["C", 0.6686, 0.6711, 0.0144], ["C", 0.8356, 0.0082, 0.0139], ["C", 0.6632, 0.1766, 0.0141], ["C", 0.8356, 0.5062, 0.0136], ["C", 0.0017, 0.8398, 0.0163], ["C", 0.0017, 0.3398, 0.0134], ["Si", 0.1666, 0.6668, 0.0571], ["Si", 0.3334, 0.0002, 0.0574], ["Si", 0.1681, 0.1683, 0.0561], ["Si", 0.3321, 0.4998, 0.0564], ["Si", 0.5006, 0.8335, 0.0572], ["Si", 0.5, 0.3338, 0.0567], ["Si", 0.667, 0.6675, 0.057], ["Si", 0.8336, 0.0013, 0.0568], ["Si", 0.6661, 0.1692, 0.0569], ["Si", 0.8336, 0.5005, 0.0567], ["Si", 1.0, 0.8342, 0.058], ["Si", 0.001, 0.3349, 0.0564], ["C", 0.1667, 0.5, 0.071], ["C", 0.3333, 0.8333, 0.071], ["C", 0.1667, 1.0, 0.071], ["C", 0.3333, 0.3333, 0.071], ["C", 0.5, 0.6667, 0.071], ["C", 0.5, 0.1667, 0.071], ["C", 0.6667, 0.5, 0.071], ["C", 0.8333, 0.8333, 0.071], ["C", 0.6667, 1.0, 0.071], ["C", 0.8333, 0.3333, 0.071], ["C", 0.0, 0.6667, 0.071], ["C", 0.0, 0.1667, 0.071], ["Si", 0.1667, 0.5, 0.1139], ["Si", 0.3333, 0.8333, 0.1139], ["Si", 0.1667, 1.0, 0.1139], ["Si", 0.3333, 0.3333, 0.1139], ["Si", 0.5, 0.6667, 0.1139], ["Si", 0.5, 0.1667, 0.1139], ["Si", 0.6667, 0.5, 0.1139], ["Si", 0.8333, 0.8333, 0.1139], ["Si", 0.6667, 1.0, 0.1139], ["Si", 0.8333, 0.3333, 0.1139], ["Si", 0.0, 0.6667, 0.1139], ["Si", 0.0, 0.1667, 0.1139], ["C", 0.1667, 0.6667, 0.1281], ["C", 0.3333, 0.0, 0.1281], ["C", 0.1667, 0.1667, 0.1281], ["C", 0.3333, 0.5, 0.1281], ["C", 0.5, 0.8333, 0.1281], ["C", 0.5, 0.3333, 0.1281], ["C", 0.6667, 0.6667, 0.1281], ["C", 0.8333, 0.0, 0.1281], ["C", 0.6667, 0.1667, 0.1281], ["C", 0.8333, 0.5, 0.1281], ["C", 0.0, 0.8333, 0.1281], ["C", 0.0, 0.3333, 0.1281], ["Si", 0.1667, 0.6667, 0.1708], ["Si", 0.3333, 0.0, 0.1708], ["Si", 0.1667, 0.1667, 0.1708], ["Si", 0.3333, 0.5, 0.1708], ["Si", 0.5, 0.8333, 0.1708], ["Si", 0.5, 0.3333, 0.1708], ["Si", 0.6667, 0.6667, 0.1708], ["Si", 0.8333, 0.0, 0.1708], ["Si", 0.6667, 0.1667, 0.1708], ["Si", 0.8333, 0.5, 0.1708], ["Si", 0.0, 0.8333, 0.1708], ["Si", 0.0, 0.3333, 0.1708], ["C", 1.0, 0.5, 0.1849], ["C", 0.1667, 0.8333, 0.1849], ["C", 0.0, 0.0, 0.1849], ["C", 0.1667, 0.3333, 0.1849], ["C", 0.3333, 0.6667, 0.1849], ["C", 0.3333, 0.1667, 0.1849], ["C", 0.5, 0.5, 0.1849], ["C", 0.6667, 0.8333, 0.1849], ["C", 0.5, 1.0, 0.1849], ["C", 0.6667, 0.3333, 0.1849], ["C", 0.8333, 0.6667, 0.1849], ["C", 0.8333, 0.1667, 0.1849], ["Si", 1.0, 0.5, 0.2277], ["Si", 0.1667, 0.8333, 0.2277], ["Si", 0.0, 0.0, 0.2277], ["Si", 0.1667, 0.3333, 0.2277], ["Si", 0.3333, 0.6667, 0.2277], ["Si", 0.3333, 0.1667, 0.2277], ["Si", 0.5, 0.5, 0.2277], ["Si", 0.6667, 0.8333, 0.2277], ["Si", 0.5, 1.0, 0.2277], ["Si", 0.6667, 0.3333, 0.2277], ["Si", 0.8333, 0.6667, 0.2277], ["Si", 0.8333, 0.1667, 0.2277], ["C", 0.1667, 0.6667, 0.242], ["C", 0.3333, 0.0, 0.242], ["C", 0.1667, 0.1667, 0.242], ["C", 0.3333, 0.5, 0.242], ["C", 0.5, 0.8333, 0.242], ["C", 0.5, 0.3333, 0.242], ["C", 0.6667, 0.6667, 0.242], ["C", 0.8333, 0.0, 0.242], ["C", 0.6667, 0.1667, 0.242], ["C", 0.8333, 0.5, 0.242], ["C", 0.0, 0.8333, 0.242], ["C", 0.0, 0.3333, 0.242], ["H", 0.1667, 0.6667, 0.2662], ["H", 0.3333, 0.0, 0.2662], ["H", 0.1667, 0.1667, 0.2662], ["H", 0.3333, 0.5, 0.2662], ["H", 0.5, 0.8333, 0.2662], ["H", 0.5, 0.3333, 0.2662], ["H", 0.6667, 0.6667, 0.2662], ["H", 0.8333, 0.0, 0.2662], ["H", 0.6667, 0.1667, 0.2662], ["H", 0.8333, 0.5, 0.2662], ["H", 0.0, 0.8333, 0.2662], ["H", 0.0, 0.3333, 0.2662], ["O", 0.6563, 0.1353, 0.7643], ["O", 0.6873, 0.6026, 0.9167], ["Si", 0.5149, 0.1366, 0.7509], ["Si", 0.4814, 0.9673, 0.6951], ["O", 0.5148, 0.1258, 0.7132], ["Si", 0.2011, 0.011, 0.8272], ["O", 0.5048, 0.5124, 0.9639], ["O", 0.0285, 0.8512, 0.9155], ["O", 0.5897, 0.8823, 0.7818], ["O", 0.4843, 0.4872, 0.8119], ["O", 0.7318, 0.1048, 0.8199], ["Y", 0.3662, 0.8384, 0.8], ["O", 0.122, 0.1326, 0.7529], ["O", 0.851, 0.1463, 0.6578], ["O", 0.3771, 0.5369, 0.7087], ["O", 0.0034, 0.5204, 0.9618], ["O", 0.1957, 0.3711, 0.658], ["O", 0.6732, 0.3375, 0.6553], ["O", 0.501, 0.9937, 0.9649], ["Si", 0.5047, 0.5531, 0.8451], ["O", 0.3185, 0.6761, 0.7625], ["O", 0.668, 0.3931, 0.9601], ["O", 0.3353, 0.6799, 0.9638], ["O", 0.981, 0.519, 0.6577], ["O", 0.8763, 0.7297, 0.8693], ["Si", 0.8717, 0.0128, 0.6705], ["O", 0.9483, 0.0463, 0.7045], ["Si", 0.8802, 0.4797, 0.7802], ["Si", 0.7895, 0.2666, 0.834], ["Y", 0.1497, 0.5278, 0.8626], ["O", 0.8164, 0.4772, 0.8939], ["O", 0.6256, 0.5136, 0.8589], ["O", 0.3788, 0.2267, 0.8647], ["Si", 0.3488, 0.323, 0.8881], ["O", 0.8281, 0.661, 0.6531], ["O", 0.0238, 0.4713, 0.7732], ["O", 0.7879, 0.4759, 0.7516], ["Si", 0.0062, 0.844, 0.951], ["Si", 0.1972, 0.5312, 0.7809], ["O", 0.6771, 0.8448, 0.9634], ["O", 0.3733, 0.0771, 0.8218], ["O", 0.2297, 0.4038, 0.7754], ["Y", 0.4631, 0.0681, 0.8748], ["O", 0.7111, 0.689, 0.7392], ["Si", 0.9562, 0.6503, 0.6707], ["Si", 0.5848, 0.4676, 0.9391], ["O", 0.146, 0.9544, 0.8614], ["O", 0.9228, 0.1846, 0.9168], ["Si", 0.0909, 0.2993, 0.9241], ["O", 0.4946, 0.0, 0.6594], ["Si", 0.0235, 0.7812, 0.7829], ["Y", 0.8462, 0.3585, 0.9285], ["Y", 0.3637, 0.3661, 0.7461], ["O", 0.1097, 0.7934, 0.6583], ["Si", 0.7538, 0.5788, 0.8849], ["Si", 0.7449, 0.5662, 0.7271], ["Si", 0.4827, 0.7993, 0.871], ["O", 0.3498, 0.6535, 0.6572], ["Y", 0.4896, 0.2892, 0.6808], ["O", 0.1453, 0.3202, 0.9598], ["Si", 0.3428, 0.5102, 0.6729], ["O", 0.374, 0.1528, 0.9622], ["O", 0.1089, 0.7006, 0.8811], ["O", 0.6525, 0.2475, 0.8533], ["O", 0.719, 0.8671, 0.6587], ["O", 0.1516, 0.8598, 0.8079], ["O", 0.0063, 0.9872, 0.9636], ["O", 0.8639, 0.7014, 0.9645], ["O", 0.9468, 0.3478, 0.8476], ["O", 0.3148, 0.1432, 0.6544], ["O", 0.3139, 0.8507, 0.706], ["Si", 0.7174, 0.048, 0.7854], ["O", 0.1194, 0.0915, 0.8117], ["O", 0.475, 0.4886, 0.6567], ["O", 0.4633, 0.3566, 0.9156], ["O", 0.3611, 0.979, 0.7574], ["O", 0.4849, 0.2547, 0.7671], ["O", 0.0998, 0.451, 0.9122], ["O", 0.1453, 0.9581, 0.716], ["O", 0.5985, 0.9394, 0.8893], ["O", 0.8085, 0.1893, 0.9652], ["O", 0.2617, 0.2345, 0.7067], ["O", 0.7717, 0.359, 0.8048], ["O", 0.4155, 0.8696, 0.8476], ["Si", 0.2285, 0.8848, 0.7318], ["Y", 0.7099, 0.0063, 0.9322], ["O", 0.5874, 0.9201, 0.7096], ["O", 0.3354, 0.9574, 0.9173], ["O", 0.8811, 0.0806, 0.7785], ["O", 0.9509, 0.8789, 0.7771], ["Si", 0.043, 0.8069, 0.8809], ["Si", 0.1129, 0.0914, 0.7161], ["Si", 0.0157, 0.0522, 0.7812], ["O", 0.9164, 0.6283, 0.7978], ["O", 0.1918, 0.2577, 0.9038], ["O", 0.8921, 0.6277, 0.7048], ["O", 0.147, 0.8346, 0.965], ["O", 0.5935, 0.1685, 0.9209], ["Si", 0.4458, 0.0756, 0.9412], ["O", 0.2241, 0.6028, 0.8153], ["O", 0.0013, 0.0037, 0.6532], ["O", 0.106, 0.762, 0.7538], ["Y", 0.5372, 0.7422, 0.7378], ["Y", 0.214, 0.6978, 0.9291], ["Y", 0.5347, 0.3139, 0.8194], ["O", 0.3521, 0.6852, 0.8919], ["O", 0.5839, 0.4392, 0.7172], ["O", 0.3601, 0.4588, 0.867], ["O", 0.5513, 0.7203, 0.8503]]}, "structure_after_r2scan": {"lattice_angstrom": [[9.228, 5.328, 0.0], [-9.228, 5.328, 0.0], [0.0, 0.0, 44.23]], "sites_fractional": [["Si", 0.9956, 0.4996, 0.6205], ["Si", 0.1559, 0.8248, 0.6215], ["Si", 0.0025, 0.9997, 0.6164], ["Si", 0.1696, 0.3365, 0.6205], ["Si", 0.3357, 0.6644, 0.62], ["Si", 0.3272, 0.1589, 0.6187], ["Si", 0.4962, 0.4956, 0.6185], ["Si", 0.6752, 0.8374, 0.6211], ["Si", 0.4972, 0.9978, 0.6214], ["Si", 0.6689, 0.3328, 0.6192], ["Si", 0.8289, 0.6638, 0.6166], ["Si", 0.835, 0.1629, 0.6206], ["C", 0.1672, 0.6643, 0.6069], ["C", 0.3284, 0.9911, 0.6064], ["C", 0.1668, 0.1694, 0.6047], ["C", 0.3331, 0.4994, 0.6044], ["C", 0.5033, 0.8339, 0.6078], ["C", 0.4986, 0.3301, 0.6053], ["C", 0.6624, 0.6656, 0.6058], ["C", 0.8345, 0.9998, 0.604], ["C", 0.6664, 0.1625, 0.6068], ["C", 0.8328, 0.4985, 0.6038], ["C", 0.9985, 0.8313, 0.604], ["C", 0.9994, 0.3333, 0.6075], ["Si", 0.1669, 0.6665, 0.5634], ["Si", 0.332, 0.9974, 0.5633], ["Si", 0.1669, 0.1681, 0.5624], ["Si", 0.333, 0.4996, 0.5623], ["Si", 0.501, 0.8337, 0.5636], ["Si", 0.4997, 0.3329, 0.5628], ["Si", 0.6655, 0.6668, 0.5627], ["Si", 0.8329, 0.9999, 0.5622], ["Si", 0.6665, 0.1654, 0.5634], ["Si", 0.8334, 0.4994, 0.5621], ["Si", 0.0005, 0.8331, 0.5621], ["Si", 0.9998, 0.3334, 0.5635], ["C", 0.1667, 0.5, 0.5485], ["C", 0.3333, 0.8333, 0.5485], ["C", 0.1667, 1.0, 0.5485], ["C", 0.3333, 0.3333, 0.5485], ["C", 0.5, 0.6667, 0.5485], ["C", 0.5, 0.1667, 0.5485], ["C", 0.6667, 0.5, 0.5485], ["C", 0.8333, 0.8333, 0.5485], ["C", 0.6667, 1.0, 0.5485], ["C", 0.8333, 0.3333, 0.5485], ["C", 0.0, 0.6667, 0.5485], ["C", 0.0, 0.1667, 0.5485], ["Si", 0.1667, 0.5, 0.5057], ["Si", 0.3333, 0.8333, 0.5057], ["Si", 0.1667, 1.0, 0.5057], ["Si", 0.3333, 0.3333, 0.5057], ["Si", 0.5, 0.6667, 0.5057], ["Si", 0.5, 0.1667, 0.5057], ["Si", 0.6667, 0.5, 0.5057], ["Si", 0.8333, 0.8333, 0.5057], ["Si", 0.6667, 1.0, 0.5057], ["Si", 0.8333, 0.3333, 0.5057], ["Si", 0.0, 0.6667, 0.5057], ["Si", 0.0, 0.1667, 0.5057], ["C", 0.1667, 0.6667, 0.4915], ["C", 0.3333, 0.0, 0.4915], ["C", 0.1667, 0.1667, 0.4915], ["C", 0.3333, 0.5, 0.4915], ["C", 0.5, 0.8333, 0.4915], ["C", 0.5, 0.3333, 0.4915], ["C", 0.6667, 0.6667, 0.4915], ["C", 0.8333, 0.0, 0.4915], ["C", 0.6667, 0.1667, 0.4915], ["C", 0.8333, 0.5, 0.4915], ["C", 0.0, 0.8333, 0.4915], ["C", 0.0, 0.3333, 0.4915], ["Si", 0.1667, 0.6667, 0.4488], ["Si", 0.3333, 0.0, 0.4488], ["Si", 0.1667, 0.1667, 0.4488], ["Si", 0.3333, 0.5, 0.4488], ["Si", 0.5, 0.8333, 0.4488], ["Si", 0.5, 0.3333, 0.4488], ["Si", 0.6667, 0.6667, 0.4488], ["Si", 0.8333, 0.0, 0.4488], ["Si", 0.6667, 0.1667, 0.4488], ["Si", 0.8333, 0.5, 0.4488], ["Si", 0.0, 0.8333, 0.4488], ["Si", 0.0, 0.3333, 0.4488], ["C", 1.0, 0.5, 0.4347], ["C", 0.1667, 0.8333, 0.4347], ["C", 0.0, 0.0, 0.4347], ["C", 0.1667, 0.3333, 0.4347], ["C", 0.3333, 0.6667, 0.4347], ["C", 0.3333, 0.1667, 0.4347], ["C", 0.5, 0.5, 0.4347], ["C", 0.6667, 0.8333, 0.4347], ["C", 0.5, 1.0, 0.4347], ["C", 0.6667, 0.3333, 0.4347], ["C", 0.8333, 0.6667, 0.4347], ["C", 0.8333, 0.1667, 0.4347], ["Si", 1.0, 0.5, 0.3919], ["Si", 0.1667, 0.8333, 0.3919], ["Si", 0.0, 0.0, 0.3919], ["Si", 0.1667, 0.3333, 0.3919], ["Si", 0.3333, 0.6667, 0.3919], ["Si", 0.3333, 0.1667, 0.3919], ["Si", 0.5, 0.5, 0.3919], ["Si", 0.6667, 0.8333, 0.3919], ["Si", 0.5, 1.0, 0.3919], ["Si", 0.6667, 0.3333, 0.3919], ["Si", 0.8333, 0.6667, 0.3919], ["Si", 0.8333, 0.1667, 0.3919], ["C", 0.1667, 0.6667, 0.3776], ["C", 0.3333, 0.0, 0.3776], ["C", 0.1667, 0.1667, 0.3776], ["C", 0.3333, 0.5, 0.3776], ["C", 0.5, 0.8333, 0.3776], ["C", 0.5, 0.3333, 0.3776], ["C", 0.6667, 0.6667, 0.3776], ["C", 0.8333, 0.0, 0.3776], ["C", 0.6667, 0.1667, 0.3776], ["C", 0.8333, 0.5, 0.3776], ["C", 0.0, 0.8333, 0.3776], ["C", 0.0, 0.3333, 0.3776], ["H", 0.1667, 0.6667, 0.3534], ["H", 0.3333, 0.0, 0.3534], ["H", 0.1667, 0.1667, 0.3534], ["H", 0.3333, 0.5, 0.3534], ["H", 0.5, 0.8333, 0.3534], ["H", 0.5, 0.3333, 0.3534], ["H", 0.6667, 0.6667, 0.3534], ["H", 0.8333, 0.0, 0.3534], ["H", 0.6667, 0.1667, 0.3534], ["H", 0.8333, 0.5, 0.3534], ["H", 0.0, 0.8333, 0.3534], ["H", 0.0, 0.3333, 0.3534], ["Si", 0.0022, 0.5048, 0.9985], ["Si", 0.1651, 0.8327, 0.0026], ["Si", 0.0012, 0.0023, 0.0007], ["Si", 0.1628, 0.3317, 0.9971], ["Si", 0.3353, 0.6697, 0.9996], ["Si", 0.3406, 0.164, 0.9988], ["Si", 0.499, 0.504, 0.0005], ["Si", 0.6689, 0.8356, 0.9996], ["Si", 0.5008, 0.9977, 0.0023], ["Si", 0.666, 0.3454, 0.9988], ["Si", 0.8366, 0.6725, 0.0013], ["Si", 0.8293, 0.1728, 0.0008], ["C", 0.1672, 0.6677, 0.0145], ["C", 0.3334, 0.9984, 0.0149], ["C", 0.1718, 0.1689, 0.0118], ["C", 0.3301, 0.499, 0.0129], ["C", 0.5026, 0.8335, 0.015], ["C", 0.4986, 0.3358, 0.0137], ["C", 0.6677, 0.6684, 0.0142], ["C", 0.8355, 0.0055, 0.0138], ["C", 0.6625, 0.1733, 0.0142], ["C", 0.8349, 0.5036, 0.0135], ["C", 0.0009, 0.8371, 0.0161], ["C", 0.001, 0.3366, 0.0133], ["Si", 0.1666, 0.6663, 0.0569], ["Si", 0.3331, 0.9997, 0.0574], ["Si", 0.1681, 0.1675, 0.056], ["Si", 0.332, 0.4992, 0.0562], ["Si", 0.5004, 0.8329, 0.0571], ["Si", 0.4997, 0.3333, 0.0567], ["Si", 0.6668, 0.6671, 0.0569], ["Si", 0.8337, 0.001, 0.0566], ["Si", 0.6658, 0.1686, 0.0569], ["Si", 0.8334, 0.5, 0.0566], ["Si", 0.9999, 0.8339, 0.0578], ["Si", 0.0008, 0.3343, 0.0563], ["C", 0.1667, 0.5, 0.071], ["C", 0.3333, 0.8333, 0.071], ["C", 0.1667, 1.0, 0.071], ["C", 0.3333, 0.3333, 0.071], ["C", 0.5, 0.6667, 0.071], ["C", 0.5, 0.1667, 0.071], ["C", 0.6667, 0.5, 0.071], ["C", 0.8333, 0.8333, 0.071], ["C", 0.6667, 1.0, 0.071], ["C", 0.8333, 0.3333, 0.071], ["C", 0.0, 0.6667, 0.071], ["C", 0.0, 0.1667, 0.071], ["Si", 0.1667, 0.5, 0.1139], ["Si", 0.3333, 0.8333, 0.1139], ["Si", 0.1667, 1.0, 0.1139], ["Si", 0.3333, 0.3333, 0.1139], ["Si", 0.5, 0.6667, 0.1139], ["Si", 0.5, 0.1667, 0.1139], ["Si", 0.6667, 0.5, 0.1139], ["Si", 0.8333, 0.8333, 0.1139], ["Si", 0.6667, 1.0, 0.1139], ["Si", 0.8333, 0.3333, 0.1139], ["Si", 0.0, 0.6667, 0.1139], ["Si", 0.0, 0.1667, 0.1139], ["C", 0.1667, 0.6667, 0.1281], ["C", 0.3333, 0.0, 0.1281], ["C", 0.1667, 0.1667, 0.1281], ["C", 0.3333, 0.5, 0.1281], ["C", 0.5, 0.8333, 0.1281], ["C", 0.5, 0.3333, 0.1281], ["C", 0.6667, 0.6667, 0.1281], ["C", 0.8333, 0.0, 0.1281], ["C", 0.6667, 0.1667, 0.1281], ["C", 0.8333, 0.5, 0.1281], ["C", 0.0, 0.8333, 0.1281], ["C", 0.0, 0.3333, 0.1281], ["Si", 0.1667, 0.6667, 0.1708], ["Si", 0.3333, 0.0, 0.1708], ["Si", 0.1667, 0.1667, 0.1708], ["Si", 0.3333, 0.5, 0.1708], ["Si", 0.5, 0.8333, 0.1708], ["Si", 0.5, 0.3333, 0.1708], ["Si", 0.6667, 0.6667, 0.1708], ["Si", 0.8333, 0.0, 0.1708], ["Si", 0.6667, 0.1667, 0.1708], ["Si", 0.8333, 0.5, 0.1708], ["Si", 0.0, 0.8333, 0.1708], ["Si", 0.0, 0.3333, 0.1708], ["C", 1.0, 0.5, 0.1849], ["C", 0.1667, 0.8333, 0.1849], ["C", 0.0, 0.0, 0.1849], ["C", 0.1667, 0.3333, 0.1849], ["C", 0.3333, 0.6667, 0.1849], ["C", 0.3333, 0.1667, 0.1849], ["C", 0.5, 0.5, 0.1849], ["C", 0.6667, 0.8333, 0.1849], ["C", 0.5, 1.0, 0.1849], ["C", 0.6667, 0.3333, 0.1849], ["C", 0.8333, 0.6667, 0.1849], ["C", 0.8333, 0.1667, 0.1849], ["Si", 1.0, 0.5, 0.2277], ["Si", 0.1667, 0.8333, 0.2277], ["Si", 0.0, 0.0, 0.2277], ["Si", 0.1667, 0.3333, 0.2277], ["Si", 0.3333, 0.6667, 0.2277], ["Si", 0.3333, 0.1667, 0.2277], ["Si", 0.5, 0.5, 0.2277], ["Si", 0.6667, 0.8333, 0.2277], ["Si", 0.5, 1.0, 0.2277], ["Si", 0.6667, 0.3333, 0.2277], ["Si", 0.8333, 0.6667, 0.2277], ["Si", 0.8333, 0.1667, 0.2277], ["C", 0.1667, 0.6667, 0.242], ["C", 0.3333, 0.0, 0.242], ["C", 0.1667, 0.1667, 0.242], ["C", 0.3333, 0.5, 0.242], ["C", 0.5, 0.8333, 0.242], ["C", 0.5, 0.3333, 0.242], ["C", 0.6667, 0.6667, 0.242], ["C", 0.8333, 0.0, 0.242], ["C", 0.6667, 0.1667, 0.242], ["C", 0.8333, 0.5, 0.242], ["C", 0.0, 0.8333, 0.242], ["C", 0.0, 0.3333, 0.242], ["H", 0.1667, 0.6667, 0.2662], ["H", 0.3333, 0.0, 0.2662], ["H", 0.1667, 0.1667, 0.2662], ["H", 0.3333, 0.5, 0.2662], ["H", 0.5, 0.8333, 0.2662], ["H", 0.5, 0.3333, 0.2662], ["H", 0.6667, 0.6667, 0.2662], ["H", 0.8333, 0.0, 0.2662], ["H", 0.6667, 0.1667, 0.2662], ["H", 0.8333, 0.5, 0.2662], ["H", 0.0, 0.8333, 0.2662], ["H", 0.0, 0.3333, 0.2662], ["O", 0.6506, 0.1214, 0.7641], ["O", 0.6869, 0.5913, 0.9162], ["Si", 0.5105, 0.125, 0.7507], ["Si", 0.478, 0.9598, 0.6948], ["O", 0.511, 0.1168, 0.713], ["Si", 0.1976, 0.9992, 0.8268], ["O", 0.5047, 0.5064, 0.9636], ["O", 0.0261, 0.8432, 0.9153], ["O", 0.5858, 0.8689, 0.7813], ["O", 0.4796, 0.4729, 0.8122], ["O", 0.7282, 0.0916, 0.8194], ["Y", 0.3635, 0.825, 0.7996], ["O", 0.1174, 0.12, 0.7527], ["O", 0.8494, 0.1432, 0.6577], ["O", 0.3737, 0.5278, 0.7084], ["O", 0.0026, 0.5146, 0.9616], ["O", 0.1942, 0.3672, 0.6578], ["O", 0.6719, 0.3351, 0.6553], ["O", 0.4988, 0.9881, 0.965], ["Si", 0.5022, 0.5399, 0.8454], ["O", 0.3155, 0.6628, 0.7622], ["O", 0.6673, 0.3865, 0.96], ["O", 0.3351, 0.6751, 0.9636], ["O", 0.9792, 0.5153, 0.6575], ["O", 0.8739, 0.7186, 0.8691], ["Si", 0.8687, 0.0088, 0.6704], ["O", 0.9435, 0.0381, 0.7045], ["Si", 0.8777, 0.4677, 0.7797], ["Si", 0.787, 0.2537, 0.8335], ["Y", 0.1443, 0.518, 0.8625], ["O", 0.8171, 0.4659, 0.8931], ["O", 0.6246, 0.5013, 0.8587], ["O", 0.3765, 0.2141, 0.8653], ["Si", 0.3464, 0.3109, 0.8886], ["O", 0.8271, 0.6584, 0.6532], ["O", 0.0208, 0.4588, 0.7727], ["O", 0.7863, 0.4667, 0.7512], ["Si", 0.005, 0.8388, 0.9509], ["Si", 0.1938, 0.5182, 0.7806], ["O", 0.6764, 0.8409, 0.9634], ["O", 0.37, 0.066, 0.8217], ["O", 0.2263, 0.3907, 0.7753], ["Y", 0.461, 0.0567, 0.8747], ["O", 0.7088, 0.6804, 0.7392], ["Si", 0.9547, 0.6462, 0.6705], ["Si", 0.5837, 0.4592, 0.9391], ["O", 0.1419, 0.9437, 0.861], ["O", 0.9212, 0.1762, 0.9169], ["Si", 0.0895, 0.2899, 0.9243], ["O", 0.4913, 0.9958, 0.6592], ["Si", 0.0209, 0.7692, 0.7827], ["Y", 0.8453, 0.3508, 0.929], ["Y", 0.3604, 0.3552, 0.7457], ["O", 0.1078, 0.7899, 0.6582], ["Si", 0.7528, 0.5665, 0.8846], ["Si", 0.7427, 0.5578, 0.727], ["Si", 0.4804, 0.7878, 0.8708], ["O", 0.3495, 0.6496, 0.6572], ["Y", 0.4891, 0.2836, 0.6805], ["O", 0.1437, 0.3135, 0.9599], ["Si", 0.3412, 0.5052, 0.6725], ["O", 0.3745, 0.1485, 0.9622], ["O", 0.1074, 0.6928, 0.8813], ["O", 0.6499, 0.2347, 0.8527], ["O", 0.7169, 0.8637, 0.6583], ["O", 0.1489, 0.848, 0.8076], ["O", 0.0068, 0.9829, 0.9633], ["O", 0.8622, 0.6971, 0.9642], ["O", 0.9449, 0.3345, 0.847], ["O", 0.3141, 0.1415, 0.6543], ["O", 0.3107, 0.8424, 0.7055], ["Si", 0.713, 0.0346, 0.7851], ["O", 0.1154, 0.0792, 0.8113], ["O", 0.474, 0.4845, 0.6566], ["O", 0.4619, 0.3467, 0.9159], ["O", 0.3562, 0.9683, 0.7572], ["O", 0.4822, 0.2441, 0.7667], ["O", 0.0992, 0.4415, 0.912], ["O", 0.1412, 0.9484, 0.7156], ["O", 0.5966, 0.9285, 0.889], ["O", 0.8058, 0.1828, 0.9651], ["O", 0.2563, 0.2251, 0.7066], ["O", 0.7695, 0.3457, 0.8041], ["O", 0.4137, 0.858, 0.8471], ["Si", 0.2243, 0.875, 0.7314], ["Y", 0.7058, 0.9989, 0.9323], ["O", 0.5837, 0.9115, 0.709], ["O", 0.3341, 0.9506, 0.9174], ["O", 0.8765, 0.067, 0.7779], ["O", 0.947, 0.8657, 0.777], ["Si", 0.0403, 0.7977, 0.8808], ["Si", 0.1079, 0.0815, 0.7159], ["Si", 0.011, 0.0389, 0.781], ["O", 0.9148, 0.6161, 0.7975], ["O", 0.1894, 0.2457, 0.9042], ["O", 0.8896, 0.6206, 0.7046], ["O", 0.1454, 0.8292, 0.9648], ["O", 0.5921, 0.1607, 0.9207], ["Si", 0.4443, 0.0699, 0.9412], ["O", 0.2195, 0.5901, 0.815], ["O", 0.9993, 0.0021, 0.6532], ["O", 0.1029, 0.7508, 0.7533], ["Y", 0.5342, 0.7325, 0.7369], ["Y", 0.2118, 0.6883, 0.9293], ["Y", 0.5323, 0.3016, 0.819], ["O", 0.3487, 0.6746, 0.8915], ["O", 0.5812, 0.4311, 0.7174], ["O", 0.359, 0.4467, 0.8676], ["O", 0.5484, 0.7073, 0.8502]]}, "definitions": "The barrier for holes is the channel's valence edge less the insulator's, and that for electrons is the insulator's conduction edge less the channel's. By our own rule, the glass's valence edge passes over one filled level for every 20 anions, which in oxides usually puts it 0.2 to 0.7 eV under the highest, and with nitrogen can put it further. Its conduction edge passes over up to as many empty levels that are spread over fewer than ten atoms.", "run_times": ["r²SCAN and HSE06 on the channel's crystal (8 atoms): 8 s on 16 vCPUs (Intel Xeon).", "melt, quench and vibrations of the glass with PET-MAD, 6 runs (114 atoms): 1,018 to 1,078 s each on 4 vCPUs (Intel Xeon).", "r²SCAN relaxation of the glass in the DFT code, 6 runs (114 atoms): 362 to 572 s each on 16 vCPUs (AMD EPYC, Intel Xeon).", "levels of the glass in the DFT code, once with HSE06 and twice with dielectric-dependent PBE0, 6 runs (114 atoms): 192 to 746 s each on 16 vCPUs (AMD EPYC, Intel Xeon).", "melt and quench of the insulator on the channel with PET-MAD, 10 runs (277 atoms): 970 to 1,846 s each on 16 vCPUs (AMD EPYC, Intel Xeon).", "r²SCAN relaxation of the stack in the DFT code, 10 runs (373 atoms): 137 to 242 s each on 16 vCPUs (AMD EPYC, Intel Xeon)."]}